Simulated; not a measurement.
{"formula": "CaLa8Co4", "space_group": "C2/m", "property": "orbital make-up of the electronic states", "method": {"name": "r²SCAN, with Löwdin's projections of the states", "program": "our DFT code", "known_error": "In our tests on 61 crystals, our DFT code and VASP agreed within 0.05 eV on a centre and 1 point on a share nine times in ten, but another choice of orbitals often changes a share by 10 to 60% of itself, and typically moves a centre by 0.1 eV, or by 0.3 for an early metal's d and 0.7 for a metal's p."}, "notes": ["Our DFT code projects the states on free atoms' orbitals, made orthogonal by Löwdin's method, and our own script averages over energy, so counts and shares are approximate.", "A shell's centre is the mean energy of the middle 80% of its filled states, over all its element's atoms, and its marks are the means around their 10% and 90% points. Its count includes its share of the bonds, so a formally empty shell has one too.", "Energies are from the Fermi level, and states are counted down to −12 eV, or −17 for La 5d. A shell may have gaps between its marks, so its centre is a mean and needn't be a level. Weight in a distant band can pull a mark far out, and the centre too.", "Densities of states are of both spins, and are converged to about 5%, except beside narrow peaks and in dips. Those at the Fermi level are averaged over about 0.1 eV, so beside a steep edge they take in its tail.", "The rest of the states lies in shells that aren't named, such as most elements' outer s, or in no orbital, as between the atoms. Most metals' empty p shells aren't projected on, so their neighbours' counts and shares take in part of that weight.", "The empty d shell of Ca is projected on for the shares, and not for the counts.", "The d shells of Ca and La are wide enough to take in part of the neighbours' states, so their weight in the filled states and at the Fermi level can be too high.", "The f shell of La is empty in the free atom, so its count is mixed in from other states, and its weight in the filled states and at the Fermi level depends much on the projection.", "The remaining notes are on the crystal's structure and ground state.", "r²SCAN puts the magnetic metals Cr, Fe and Co too low in energy beside many of their compounds, so one that has been made can seem unstable, most of all where that element is among its competing phases."], "values": {"filled_shells": {"La 5d": {"electrons_per_atom": 2.3, "centre_eV": -1.57, "lower_mark_eV": -2.6, "upper_mark_eV": -0.3}, "La 4f": {"electrons_per_atom": 0.2, "centre_eV": -1.43, "lower_mark_eV": -2.2, "upper_mark_eV": -0.3}, "Co 3d": {"electrons_per_atom": 8.0, "centre_eV": -1.67, "lower_mark_eV": -2.3, "upper_mark_eV": -1.2}}, "states_at_the_fermi_level_per_eV_per_atom": 0.78, "mean_states_per_eV_per_atom_in_ranges_from_the_fermi_level": {"−1.5 to 0 eV": 1.18, "−0.3 to 0 eV": 0.83, "0 to 0.3 eV": 0.89, "0 to 1.5 eV": 1.4}, "shares_at_the_fermi_level_percent": {"La 5d": 60, "Co 3d": 9, "Ca 3d": 7, "La 4f": 5, "the rest": 20}, "states_at_the_fermi_level_per_eV_per_atom_of_its_element": {"Ca 3d": 0.69, "La 5d": 0.75, "La 4f": 0.063, "Co 3d": 0.22}}, "structure": {"cell": {"a": 20.121, "b": 4.048, "c": 13.932, "beta": 132.91}, "sites": [["Ca", "2a", 0, 0, 0], ["La", "4i", 0.0507, 0, 0.7358], ["La", "4i", 0.2875, 0, 0.9265], ["La", "4i", 0.3462, 0, 0.6498], ["La", "4i", 0.353, 0, 0.4037], ["Co", "4i", 0.1444, 0, 0.4715], ["Co", "4i", 0.3365, 0, 0.1828]], "relaxed_in": "r²SCAN", "starting_structure": "a calculated one from the Alexandria database"}, "ground_state": {"method": "r²SCAN", "program": "our DFT code", "energy_above_hull_meV_per_atom": 82, "magnetic_order": "none"}, "notes_on_the_results": {"notes": ["Within 1.5 eV of the Fermi level the density of states, per eV and atom and averaged over about 0.1 eV, is highest (3.89) at the lower end of that range. Within 1.5 eV of the Fermi level it is lowest (0.54) at −0.55 eV."]}, "run_times": {"this_property": ["Our DFT code, r²SCAN single point with density of states, 2 runs (13 atoms, 9×9×9 k-mesh, 17×17×17 k-mesh for the density of states): 7.0 to 7.2 min each on 16 vCPUs (AMD EPYC).", "Of these, the runs added for the analysis of the shells (methods run: r²SCAN) used 1.9 vCPU-hours.", "Of these, the runs added for the analysis of the Fermi level (methods run: r²SCAN) used 1.9 vCPU-hours.", "A calculation may also rest on runs that weren't added for it."]}}